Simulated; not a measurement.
{"formula": "Cs2PuO5", "space_group": "P4/mmm", "property": "relaxed structure and formation energy", "method": {"name": "r²SCAN+rVV10", "program": "dft", "known_error": "On compounds of Pa to Cm in our tests, with or without rVV10, it missed over 50 measured formation enthalpies by 0.07 to 0.08 eV per atom and 147 volumes by 2.2% on average."}, "notes": ["A learned potential took the relaxation's first steps, and DFT finished it. No distortion of lower symmetry was looked for, except any that an order of spins or orbitals brings, so the crystal may be unstable against one.", "The values with spin–orbit coupling rest on a further run, with no atom moved. All the others leave it out. With Pa to Cm we haven't tested the coupling's effect on the formation energy against measurement, and it can differ much between functionals and between programs.", "The hull is built from a list of measured and predicted phases of these elements, in the same method. Most of those were relaxed by a learned potential and then loosely by DFT, which in a few left the potential's cell as it was.", "In our tests the cohesive energies of Th to Cm missed by up to 1 eV per atom.", "The density takes Pu's mass number as 244.", "A label such as O1 counts that element's sites, in the structure's order.", "The formation energy is relative to bcc Cs, distorted δ-Pu (not its usual form, antiferromagnetic in r²SCAN+rVV10, unlike the real metal) and O₂ molecules.", "Plutonium has no stable isotope, so this crystal is radioactive.", "Its two gaps alone don't show whether spin–orbit coupling has inverted the bands.", "Where empty 5f levels set the gap, that in r²SCAN+rVV10 can be far narrower than a hybrid functional's, and we haven't tested it against measurement.", "With spin–orbit coupling a gap in r²SCAN+rVV10 is usually too narrow, unless the bands are inverted, so it needn't be nearer the real one than the gap without."], "caution": "Some of these results are doubtful; see the notes after them.", "structure": {"cell": {"a": 6.57, "c": 4.312}, "sites": [["Cs", "2e", 0, 0.5, 0.5], ["Pu", "1a", 0, 0, 0], ["O", "1b", 0, 0, 0.5], ["O", "4j", 0.2008, 0.2008, 0]], "relaxed_in": "r²SCAN+rVV10", "before_relaxation": {"source": "a calculated one from the Alexandria database", "space_group": "P4/mmm", "cell": {"a": 6.831, "c": 4.313}, "sites": [["Cs", "2e", 0, 0.5, 0.5], ["Pu", "1a", 0, 0, 0], ["O", "1b", 0, 0, 0.5], ["O", "4j", 0.1966, 0.1966, 0]]}}, "values": {"formation_energy_eV_per_atom": -2.118, "energy_above_hull_meV_per_atom": 96, "cohesive_energy_eV_per_atom": 4.56, "band_gap_eV": 0.45, "gap_is_direct": false, "least_direct_gap_eV": 0.48, "density_g_per_cm3": 5.26, "volume_Å3_per_atom": 23.27, "magnetic_order": "none", "formation_energy_with_spin_orbit_eV_per_atom": -2.204, "band_gap_with_spin_orbit_eV": 0.12, "least_direct_gap_with_spin_orbit_eV": 0.21, "dimensions_of_bonding": 3, "is_polar": false, "nearest_neighbours_Å": {"Pu–O": 1.87, "Cs–O": 3.2}, "neighbours": {"Cs": "10 O (8 at 3.20 and 2 at 3.28 Å)", "Pu": "6 O (4 at 1.87 and 2 at 2.16 Å) [PuO₆ octahedron, uneven bonds]", "O1": "2 Pu at 2.16 Å (180° apart) and 4 Cs at 3.28 Å", "O2": "1 Pu at 1.87 Å and 4 Cs at 3.20 Å"}, "shortest_distances_of_other_pairs_Å": {"Cs–Pu": 3.93}, "lowest_mixture_of_other_formulas": [{"formula": "Cs2PuO4", "space_group": "I4/mmm", "share_of_atoms": 0.766, "formation_energy_eV_per_atom": -2.514, "structure_is_from": "the Materials Project"}, {"formula": "Cs(O2)4", "space_group": "Immm", "share_of_atoms": 0.141, "formation_energy_eV_per_atom": -0.417, "structure_is_by_analogy": true}, {"formula": "CsPuO4", "space_group": "P2_1/c", "share_of_atoms": 0.094, "formation_energy_eV_per_atom": -2.457, "structure_is_by_analogy": true}], "energy_above_that_mixture_meV_per_atom": 96}, "notes_on_the_results": {"notes": ["With a gap as narrow as this crystal's, r²SCAN+rVV10 can put the wrong valley lowest, as it does in Ge.", "Through its 6 O, Pu shares corners with 2 Pu (Pu–O–Pu 180°). That count leaves out Cs.", "Another structure of this formula, one from Alexandria in space group P4/mmm too, with much the same sites, lies 9 meV per atom below the crystal. That structure has a formation energy of −2.127 eV per atom and 23.1 Å³ per atom, and is listed with 8 atoms in its primitive cell. On its own mesh of k-points, that structure's gap is zero in r²SCAN+rVV10 (a full calculation may find another magnetic order, and a gap that differs by about 1 eV).", "No moments survive from a start with parallel spins. The first, coarse run had moments, which died in the relaxation.", "The band gap is indirect, from X to Z. The least direct gap lies at X."]}, "run_times": {"relaxation_and_ground_state": ["The learned potential PET-OMat, first guess at the structure, which DFT may not use (8 atoms): 7 s on 4 vCPUs (AMD EPYC).", "r²SCAN+rVV10 single point, 3 runs (8 atoms): from 19 s (72 k-points) to 60 s (48 k-points, spin-polarised) on 4 vCPUs (Intel Xeon), summing to 1.7 min.", "r²SCAN+rVV10 single point (8 atoms, 48 k-points, spin-polarised): 21 s on 16 vCPUs (Intel Xeon).", "r²SCAN+rVV10 relaxation, 2 runs (8 atoms, 192 k-points, spin-polarised, 6 steps): 83 s to 2.1 min each on 16 vCPUs (Intel Xeon).", "r²SCAN+rVV10 single point with band energies, 2 runs (8 atoms, 175 k-points): 27 s (bands at 7 k-points) and 29 s (bands at 74 k-points) on 4 vCPUs (Intel Xeon).", "r²SCAN+rVV10+SOC single point with band energies, 2 runs (8 atoms, 72 k-points): 27 s (bands at 11 k-points) and 73 s (with a search for the band edges over many further k-points) on 16 vCPUs (Intel Xeon).", "Together these used 99 vCPU-minutes."]}}